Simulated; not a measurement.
{"material": "amorphous Ho₂O₃ on Ge₇Sn", "family": "amorphous insulators on silicon, germanium and other cubic channels", "design": {"channel": "Ge7Sn", "host": "Ho", "guest": null, "share": 0.3, "nitrogen": 0}, "what": "one periodic stack of partly crystallised Ho₂O₃ and Ge₇Sn(001), with two interfaces", "formula": "Ho50Sn12Ge76O91", "method": "A stack is periodic, with two abrupt interfaces on Ge₇Sn(001), and has no native oxide, interlayer, hydrogen or fixed charge. The insulator has just enough extra anions to take the electrons of the faces' cut bonds. The channel is an unstrained, ordered cell of eight atoms, and not a random alloy. The insulator was melted and quenched between the faces by the learned potential PET-MAD, with every mass set to 25 u, under restraints that keep the channel whole, its back bonds free of anions, the anions apart and the film unpolarised. Then r²SCAN relaxed it for up to about eight steps at one k-point, with the channel's inner planes held, and lined up the two sides by the potentials at their atoms. The insulator's edges are medians over 6 cells of the glass alone, which PET-MAD quenched and r²SCAN relaxed. They are from PBE0 with 1/ε∞ of exact exchange, in one snapshot of PET-MAD's zero-point and 300 K vibrations. The channel's edges are HSE06's at r²SCAN's lattice, with the valence edge raised as spin–orbit coupling raises r²SCAN's. The code is our DFT code, but for the channel's lattice and spin–orbit shift and the glass's ε∞, which are VASP's.", "check_against_measurements": {"summary": "This method failed its check, against internal photoemission from one group on 12 channels and photoemission from seven groups on silicon. Between channels, a change in the insulator's conduction edge over the channel's valence edge was 0.68 eV off (root mean square), where 0.5 was allowed and predicting no change gives 0.70. A change of insulator was 0.69 eV off for electrons, against 0.64, and 0.87 for holes, against 0.92. Without silica, both were about twice as far off as predicting no change. Against internal photoemission, the conduction edges of insulators other than silica lay 0.5 eV too low on silicon, on average, and 0.5 eV too high on germanium. Barriers for holes were 0.7 eV too high on average, and Al₂O₃'s and HfO₂'s on silicon 0.9 to 2.3 eV too high. Nine of the alloy channels weren't compared, SiGe among them. The channel's gap, which the barrier for electrons subtracts, is unchecked, as are the density, the permittivity and the bonds.", "properties": {}}, "known_limit": "Where our DFT code holds a lanthanide's 4f shell in the core, it uses pslibrary's PAW files with an added f projector. That projector was set by agreement with VASP, so a repeat in VASP isn't wholly independent.", "caveats": ["The potential feels no long-range field, and it sets where the ions near the interface end up, and so the interface's dipole. Melting eight pairs again in r²SCAN moved their mean barriers by up to 0.7 eV, and the standard errors leave that out.", "A stack has a gap if r²SCAN gives it over 0.3 eV at its one k-point. The others are averaged in, and the mean is unsound if they are the majority.", "The learned potential treated Ho as Y. DFT has Ho with its 4f shell in the core, so the edges leave out any 4f levels.", "By our own rule, a cell is partly crystallised if its cations' strongest Bragg peak is over half a perfect crystal's. Glassy ones have 0.15 to 0.4 of it, and some lie between.", "The hybrid's gaps of these glasses can miss those of real films by about 2 eV either way. Silica's is 9.9 eV against a measured 8.9 (Afanas'ev and Stesmans, 2000)."], "caution": "Some of these results are doubtful; see the notes after them.", "this_stack": {"electron_barrier_ev": 3.366, "hole_barrier_ev": 1.859, "r2scan_gap_at_one_k_point_ev": 0.42}, "mean_of_all_stacks": {"electron_barrier_ev": 2.734, "hole_barrier_ev": 2.49, "percent_with_a_gap": 100.0}, "partly_crystallised": true, "strongest_bragg_peak_of_the_cations": 0.688, "mean_atom_of_the_channel_faces": {"bonds_to_insulator_anions": 1.938, "bonds_to_insulator_cations": 0.0, "bonds_along_the_face": 0.0, "share_with_under_four_bonds": 0.062}, "largest_force_left_ev_angstrom": 0.075, "quench_ps": 13.8, "structure_from_learned_potential": {"lattice_angstrom": [[11.592, 0.0, 0.0], [0.0, 11.592, 0.0], [0.0, 0.0, 32.799]], "sites_fractional": [["Ge", 0.0072, 0.9896, 0.4604], ["Ge", 0.2532, 0.2633, 0.4355], ["Ge", 0.0048, 0.4668, 0.4458], ["Ge", 0.272, 0.7825, 0.4443], ["Ge", 0.4993, 0.9617, 0.4448], ["Ge", 0.7876, 0.2591, 0.4485], ["Ge", 0.4748, 0.4727, 0.441], ["Ge", 0.7726, 0.7845, 0.4513], ["Ge", 0.1219, 0.3718, 0.3922], ["Sn", 0.3882, 0.1164, 0.4], ["Ge", 0.1212, 0.8855, 0.4025], ["Sn", 0.377, 0.6333, 0.3964], ["Ge", 0.6346, 0.3675, 0.4046], ["Sn", 0.8984, 0.1104, 0.4015], ["Ge", 0.6365, 0.8677, 0.3979], ["Sn", 0.8843, 0.628, 0.4069], ["Ge", 0.9998, 0.2497, 0.3513], ["Ge", 0.2462, 0.9975, 0.3549], ["Ge", 0.0071, 0.7544, 0.3563], ["Ge", 0.2469, 0.4996, 0.3523], ["Ge", 0.511, 0.2551, 0.3551], ["Ge", 0.7501, 0.0002, 0.3548], ["Ge", 0.5107, 0.7562, 0.352], ["Ge", 0.7486, 0.5006, 0.3582], ["Ge", 0.125, 0.125, 0.3107], ["Ge", 0.375, 0.375, 0.3107], ["Ge", 0.125, 0.625, 0.3107], ["Ge", 0.375, 0.875, 0.3107], ["Ge", 0.625, 0.125, 0.3107], ["Ge", 0.875, 0.375, 0.3107], ["Ge", 0.625, 0.625, 0.3107], ["Ge", 0.875, 0.875, 0.3107], ["Ge", 0.0041, 0.9959, 0.268], ["Ge", 0.2459, 0.2541, 0.268], ["Ge", 0.0041, 0.4959, 0.268], ["Ge", 0.2459, 0.7541, 0.268], ["Ge", 0.5041, 0.9959, 0.268], ["Ge", 0.7459, 0.2541, 0.268], ["Ge", 0.5041, 0.4959, 0.268], ["Ge", 0.7459, 0.7541, 0.268], ["Ge", 0.125, 0.375, 0.2224], ["Sn", 0.375, 0.125, 0.2224], ["Ge", 0.125, 0.875, 0.2224], ["Sn", 0.375, 0.625, 0.2224], ["Ge", 0.625, 0.375, 0.2224], ["Sn", 0.875, 0.125, 0.2224], ["Ge", 0.625, 0.875, 0.2224], ["Sn", 0.875, 0.625, 0.2224], ["Ge", 0.0041, 0.2541, 0.1767], ["Ge", 0.2459, 0.9959, 0.1767], ["Ge", 0.0041, 0.7541, 0.1767], ["Ge", 0.2459, 0.4959, 0.1767], ["Ge", 0.5041, 0.2541, 0.1767], ["Ge", 0.7459, 0.9959, 0.1767], ["Ge", 0.5041, 0.7541, 0.1767], ["Ge", 0.7459, 0.4959, 0.1767], ["Ge", 0.125, 0.125, 0.134], ["Ge", 0.375, 0.375, 0.134], ["Ge", 0.125, 0.625, 0.134], ["Ge", 0.375, 0.875, 0.134], ["Ge", 0.625, 0.125, 0.134], ["Ge", 0.875, 0.375, 0.134], ["Ge", 0.625, 0.625, 0.134], ["Ge", 0.875, 0.875, 0.134], ["Ge", 0.0013, 0.0047, 0.0908], ["Ge", 0.2502, 0.2465, 0.0899], ["Ge", 0.0021, 0.5025, 0.0908], ["Ge", 0.2499, 0.7478, 0.0897], ["Ge", 0.5033, 0.0005, 0.0908], ["Ge", 0.7447, 0.2524, 0.0892], ["Ge", 0.5046, 0.4994, 0.0904], ["Ge", 0.7451, 0.7517, 0.0901], ["Ge", 0.1269, 0.3765, 0.0499], ["Sn", 0.3861, 0.1265, 0.0397], ["Ge", 0.1268, 0.8803, 0.0498], ["Sn", 0.3836, 0.6232, 0.0397], ["Ge", 0.6223, 0.3776, 0.0448], ["Sn", 0.8771, 0.1325, 0.0404], ["Ge", 0.6232, 0.878, 0.0467], ["Sn", 0.8729, 0.628, 0.0414], ["Ge", 0.9867, 0.2971, 0.0002], ["Ge", 0.2647, 0.9687, 0.0005], ["Ge", 0.9859, 0.7905, 0.0028], ["Ge", 0.2626, 0.463, 0.0005], ["Ge", 0.493, 0.2834, 0.9928], ["Ge", 0.7592, 0.9773, 0.9997], ["Ge", 0.4938, 0.7845, 0.995], ["Ge", 0.7545, 0.4805, 0.9969], ["Ho", 0.5918, 0.2146, 0.7152], ["O", 0.0749, 0.7781, 0.9604], ["O", 0.5855, 0.25, 0.9519], ["O", 0.2895, 1.0, 0.549], ["Ho", 0.0545, 0.6332, 0.5706], ["Ho", 0.2678, 0.5205, 0.5047], ["O", 0.2504, 0.1479, 0.8179], ["O", 0.9938, 0.6054, 0.6334], ["Ho", 0.9264, 0.1895, 0.748], ["O", 0.3603, 0.3583, 0.9749], ["Ho", 0.2968, 0.713, 0.7673], ["O", 0.0724, 0.8877, 0.8153], ["Ho", 0.5583, 0.6057, 0.9078], ["O", 0.7739, 0.505, 0.6561], ["O", 0.2481, 0.8456, 0.6691], ["O", 0.6408, 0.4818, 0.8672], ["O", 0.9131, 0.5856, 0.88], ["O", 0.3592, 0.8574, 0.9757], ["O", 0.8913, 0.3153, 0.6998], ["O", 0.7582, 0.1973, 0.496], ["Ho", 0.6268, 0.8929, 0.6229], ["Ho", 0.4157, 0.2123, 0.8386], ["Ho", 0.0121, 0.2354, 0.8468], ["Ho", 0.7752, 0.5962, 0.8374], ["O", 0.2318, 0.5834, 0.722], ["O", 0.1251, 0.3687, 0.6575], ["O", 0.1378, 0.5991, 0.8918], ["O", 0.7748, 0.7781, 0.6005], ["O", 0.8771, 0.0396, 0.5678], ["O", 0.6796, 0.501, 0.951], ["O", 0.3772, 0.6028, 0.9027], ["O", 0.6236, 0.2174, 0.8671], ["O", 0.4855, 0.0339, 0.8286], ["O", 0.8762, 0.1235, 0.8157], ["O", 0.3553, 0.8063, 0.8223], ["Ho", 0.8867, 0.4058, 0.5378], ["O", 0.5779, 0.7601, 0.9509], ["O", 0.4679, 0.8131, 0.7449], ["Ho", 0.672, 0.1127, 0.811], ["O", 0.8582, 0.9109, 0.4664], ["Ho", 0.9361, 0.9176, 0.6149], ["O", 0.2733, 0.5741, 0.6433], ["O", 0.6742, 0.9746, 0.8693], ["O", 0.7887, 0.0074, 0.6508], ["O", 0.8947, 0.334, 0.8855], ["O", 0.4515, 0.5724, 0.7577], ["Ho", 0.2695, 0.4987, 0.8582], ["O", 0.1831, 0.0336, 0.9617], ["O", 0.0824, 0.0207, 0.6428], ["O", 0.8481, 0.3136, 0.5953], ["O", 0.7022, 0.4493, 0.5295], ["Ho", 0.8887, 0.9312, 0.8149], ["O", 0.1917, 0.2114, 0.4795], ["O", 0.9809, 0.5523, 0.7254], ["O", 0.1787, 0.8388, 0.8885], ["O", 0.6856, 0.9989, 0.9537], ["O", 0.3273, 0.3764, 0.5433], ["Ho", 0.2344, 0.419, 0.6042], ["O", 0.7292, 0.4809, 0.7872], ["O", 0.8821, 0.5932, 0.547], ["O", 0.5465, 0.5221, 0.5845], ["O", 0.3279, 0.1353, 0.6868], ["Ho", 0.4345, 0.1765, 0.6269], ["O", 0.3423, 0.3874, 0.4499], ["O", 0.4765, 0.5156, 0.4925], ["O", 0.6955, 0.9302, 0.7849], ["Ho", 0.2242, 0.9345, 0.6088], ["O", 0.6605, 0.8101, 0.6796], ["Ho", 0.7626, 0.1521, 0.6095], ["Ho", 0.5623, 0.0902, 0.9092], ["Ho", 0.1227, 0.4627, 0.7574], ["O", 0.0771, 0.4862, 0.4916], ["Ho", 0.5996, 0.4364, 0.645], ["O", 0.1744, 0.5305, 0.9649], ["O", 0.2733, 0.3527, 0.7393], ["O", 0.5329, 0.2375, 0.7803], ["Ho", 0.8234, 0.6868, 0.6567], ["Ho", 0.5773, 0.6773, 0.7194], ["O", 0.221, 0.6963, 0.4824], ["Ho", 0.7388, 0.8503, 0.9086], ["Ho", 0.8014, 0.4675, 0.7259], ["O", 0.1763, 0.5876, 0.8076], ["O", 0.8932, 0.3677, 0.4649], ["O", 0.645, 0.0275, 0.5733], ["O", 0.2653, 0.9735, 0.7515], ["Ho", 0.7331, 0.9593, 0.7172], ["O", 0.0287, 0.3115, 0.7856], ["O", 0.8895, 0.7282, 0.8087], ["Ho", 0.1544, 0.1901, 0.6617], ["Ho", 0.0455, 0.7157, 0.8511], ["Ho", 0.0961, 0.9382, 0.7129], ["O", 0.247, 0.2046, 0.6036], ["O", 0.9112, 0.8653, 0.8828], ["Ho", 0.7148, 0.3487, 0.9032], ["Ho", 0.2539, 0.1706, 0.7529], ["Ho", 0.2384, 0.9545, 0.8292], ["O", 0.6459, 0.7276, 0.8647], ["O", 0.5713, 0.9985, 0.4898], ["Ho", 0.0215, 0.4605, 0.9155], ["O", 0.0908, 0.1312, 0.723], ["O", 0.2557, 0.5957, 0.5641], ["Ho", 0.1363, 0.677, 0.6747], ["Ho", 0.4702, 0.967, 0.5492], ["O", 0.3841, 0.15, 0.9024], ["O", 0.9175, 0.9438, 0.7455], ["Ho", 0.7018, 0.6389, 0.5493], ["O", 0.1545, 0.3522, 0.8803], ["O", 0.7393, 0.1444, 0.7439], ["O", 0.9618, 0.8056, 0.6776], ["O", 0.7693, 0.6598, 0.7242], ["Ho", 0.2118, 0.1993, 0.9219], ["O", 0.4292, 0.9774, 0.6226], ["O", 0.0718, 0.2868, 0.957], ["O", 0.5037, 0.6006, 0.6651], ["O", 0.409, 0.3672, 0.6418], ["O", 0.4648, 0.1867, 0.5566], ["Ho", 0.3952, 0.9466, 0.7007], ["Ho", 0.9395, 0.7307, 0.7455], ["O", 0.123, 0.7678, 0.7385], ["Ho", 0.5273, 0.3817, 0.5399], ["O", 0.6002, 0.4106, 0.7147], ["Ho", 0.5459, 0.4325, 0.789], ["Ho", 0.4145, 0.6458, 0.6047], ["O", 0.8792, 0.3974, 0.9772], ["Ho", 0.7575, 0.0172, 0.5187], ["O", 0.0948, 0.097, 0.8849], ["O", 0.8749, 0.8844, 0.9777], ["O", 0.3881, 0.8696, 0.4654], ["Ho", 0.5377, 0.8615, 0.8172], ["Ho", 0.2376, 0.7023, 0.9317], ["Ho", 0.3632, 0.4776, 0.6977], ["Ho", 0.95, 0.4167, 0.6401], ["O", 0.4096, 0.399, 0.8338], ["O", 0.5189, 0.7895, 0.5778], ["O", 0.0873, 0.8146, 0.5919], ["O", 0.7031, 0.7592, 0.4972], ["O", 0.5619, 0.0363, 0.6981], ["O", 0.0544, 0.4377, 0.5777], ["Ho", 0.2805, 0.1879, 0.5388], ["O", 0.6148, 0.2401, 0.6435], ["Ho", 0.0529, 0.9407, 0.9187]]}, "structure_after_r2scan": {"lattice_angstrom": [[11.592, 0.0, 0.0], [0.0, 11.592, 0.0], [0.0, 0.0, 32.799]], "sites_fractional": [["Ge", 0.9951, 0.9779, 0.4641], ["Ge", 0.2466, 0.2629, 0.4373], ["Ge", 0.9955, 0.4597, 0.4488], ["Ge", 0.2618, 0.7779, 0.4432], ["Ge", 0.4891, 0.9606, 0.4469], ["Ge", 0.7813, 0.2528, 0.451], ["Ge", 0.4656, 0.4723, 0.4446], ["Ge", 0.7624, 0.7791, 0.4535], ["Ge", 0.1158, 0.3701, 0.3937], ["Sn", 0.3825, 0.1175, 0.4014], ["Ge", 0.112, 0.8867, 0.4], ["Sn", 0.3741, 0.6295, 0.3957], ["Ge", 0.6289, 0.3671, 0.4043], ["Sn", 0.8969, 0.107, 0.4017], ["Ge", 0.6306, 0.8684, 0.3999], ["Sn", 0.8804, 0.6248, 0.4086], ["Ge", 0.9978, 0.2477, 0.3516], ["Ge", 0.2451, 0.996, 0.3548], ["Ge", 0.0033, 0.7511, 0.3561], ["Ge", 0.2423, 0.4961, 0.3529], ["Ge", 0.5073, 0.2523, 0.3555], ["Ge", 0.7472, 0.9978, 0.3555], ["Ge", 0.5092, 0.7554, 0.3528], ["Ge", 0.7469, 0.4992, 0.3584], ["Ge", 0.125, 0.125, 0.3107], ["Ge", 0.375, 0.375, 0.3107], ["Ge", 0.125, 0.625, 0.3107], ["Ge", 0.375, 0.875, 0.3107], ["Ge", 0.625, 0.125, 0.3107], ["Ge", 0.875, 0.375, 0.3107], ["Ge", 0.625, 0.625, 0.3107], ["Ge", 0.875, 0.875, 0.3107], ["Ge", 0.0041, 0.9959, 0.268], ["Ge", 0.2459, 0.2541, 0.268], ["Ge", 0.0041, 0.4959, 0.268], ["Ge", 0.2459, 0.7541, 0.268], ["Ge", 0.5041, 0.9959, 0.268], ["Ge", 0.7459, 0.2541, 0.268], ["Ge", 0.5041, 0.4959, 0.268], ["Ge", 0.7459, 0.7541, 0.268], ["Ge", 0.125, 0.375, 0.2224], ["Sn", 0.375, 0.125, 0.2224], ["Ge", 0.125, 0.875, 0.2224], ["Sn", 0.375, 0.625, 0.2224], ["Ge", 0.625, 0.375, 0.2224], ["Sn", 0.875, 0.125, 0.2224], ["Ge", 0.625, 0.875, 0.2224], ["Sn", 0.875, 0.625, 0.2224], ["Ge", 0.0041, 0.2541, 0.1767], ["Ge", 0.2459, 0.9959, 0.1767], ["Ge", 0.0041, 0.7541, 0.1767], ["Ge", 0.2459, 0.4959, 0.1767], ["Ge", 0.5041, 0.2541, 0.1767], ["Ge", 0.7459, 0.9959, 0.1767], ["Ge", 0.5041, 0.7541, 0.1767], ["Ge", 0.7459, 0.4959, 0.1767], ["Ge", 0.125, 0.125, 0.134], ["Ge", 0.375, 0.375, 0.134], ["Ge", 0.125, 0.625, 0.134], ["Ge", 0.375, 0.875, 0.134], ["Ge", 0.625, 0.125, 0.134], ["Ge", 0.875, 0.375, 0.134], ["Ge", 0.625, 0.625, 0.134], ["Ge", 0.875, 0.875, 0.134], ["Ge", 0.001, 0.0048, 0.0909], ["Ge", 0.2492, 0.2462, 0.0904], ["Ge", 0.0016, 0.5031, 0.0913], ["Ge", 0.2476, 0.749, 0.0899], ["Ge", 0.5016, 0.0022, 0.0912], ["Ge", 0.745, 0.2507, 0.09], ["Ge", 0.5044, 0.4998, 0.0909], ["Ge", 0.7447, 0.7513, 0.0904], ["Ge", 0.126, 0.3767, 0.0511], ["Sn", 0.3819, 0.1253, 0.0389], ["Ge", 0.1244, 0.8805, 0.0494], ["Sn", 0.3802, 0.6229, 0.0406], ["Ge", 0.6209, 0.3739, 0.0466], ["Sn", 0.8753, 0.1308, 0.0395], ["Ge", 0.6205, 0.8779, 0.0481], ["Sn", 0.8736, 0.6283, 0.0407], ["Ge", 0.9882, 0.2972, 0.0011], ["Ge", 0.2606, 0.9678, 0.9995], ["Ge", 0.9845, 0.7925, 0.002], ["Ge", 0.2601, 0.4642, 0.0017], ["Ge", 0.492, 0.2828, 0.9937], ["Ge", 0.752, 0.9758, 0.0003], ["Ge", 0.4904, 0.7834, 0.9971], ["Ge", 0.7534, 0.4756, 0.9997], ["Ho", 0.5783, 0.2031, 0.7173], ["O", 0.0732, 0.7826, 0.9595], ["O", 0.5835, 0.248, 0.953], ["O", 0.2691, 0.0021, 0.5507], ["Ho", 0.0342, 0.6247, 0.5748], ["Ho", 0.2544, 0.5201, 0.5077], ["O", 0.2499, 0.1391, 0.8169], ["O", 0.9774, 0.5988, 0.6378], ["Ho", 0.9109, 0.1833, 0.7482], ["O", 0.3621, 0.3626, 0.9776], ["Ho", 0.2893, 0.7059, 0.7646], ["O", 0.0604, 0.8919, 0.8211], ["Ho", 0.5554, 0.5999, 0.9116], ["O", 0.7573, 0.5004, 0.6593], ["O", 0.2155, 0.8469, 0.6677], ["O", 0.6439, 0.481, 0.8732], ["O", 0.9117, 0.5751, 0.8773], ["O", 0.3563, 0.8544, 0.9778], ["O", 0.8721, 0.3143, 0.7035], ["O", 0.748, 0.1806, 0.4957], ["Ho", 0.605, 0.8874, 0.6253], ["Ho", 0.4073, 0.2097, 0.8386], ["Ho", 0.0052, 0.2278, 0.8467], ["Ho", 0.7654, 0.5918, 0.8389], ["O", 0.2107, 0.5747, 0.7227], ["O", 0.1068, 0.3629, 0.6602], ["O", 0.1327, 0.593, 0.8927], ["O", 0.7504, 0.7707, 0.6018], ["O", 0.8549, 0.0333, 0.5695], ["O", 0.6757, 0.4971, 0.9548], ["O", 0.3742, 0.5989, 0.9031], ["O", 0.6318, 0.2151, 0.869], ["O", 0.4892, 0.0352, 0.8417], ["O", 0.8664, 0.1212, 0.8159], ["O", 0.3658, 0.8128, 0.8151], ["Ho", 0.8703, 0.3974, 0.5424], ["O", 0.5745, 0.755, 0.9538], ["O", 0.4175, 0.7927, 0.7261], ["Ho", 0.6666, 0.1109, 0.8123], ["O", 0.8496, 0.904, 0.4693], ["Ho", 0.9121, 0.9117, 0.616], ["O", 0.256, 0.5717, 0.645], ["O", 0.6814, 0.9659, 0.8705], ["O", 0.7678, 0.0033, 0.6526], ["O", 0.8942, 0.3276, 0.8866], ["O", 0.4352, 0.5699, 0.7566], ["Ho", 0.2663, 0.4953, 0.859], ["O", 0.184, 0.028, 0.9588], ["O", 0.0586, 0.0146, 0.6394], ["O", 0.8296, 0.3061, 0.599], ["O", 0.687, 0.4385, 0.5321], ["Ho", 0.8784, 0.9248, 0.8179], ["O", 0.183, 0.2118, 0.4809], ["O", 0.9587, 0.5403, 0.7368], ["O", 0.1834, 0.8243, 0.8862], ["O", 0.6784, 0.9959, 0.9542], ["O", 0.3129, 0.3772, 0.5457], ["Ho", 0.2147, 0.4157, 0.6066], ["O", 0.7077, 0.4788, 0.7892], ["O", 0.8648, 0.5829, 0.5506], ["O", 0.5353, 0.52, 0.586], ["O", 0.2975, 0.1396, 0.6864], ["Ho", 0.4107, 0.1791, 0.6294], ["O", 0.3355, 0.3862, 0.4521], ["O", 0.4655, 0.514, 0.4959], ["O", 0.6707, 0.9244, 0.7868], ["Ho", 0.1956, 0.9253, 0.6071], ["O", 0.6493, 0.8051, 0.6806], ["Ho", 0.7397, 0.1449, 0.6113], ["Ho", 0.5579, 0.0901, 0.9074], ["Ho", 0.1136, 0.4597, 0.7609], ["O", 0.0693, 0.4827, 0.4938], ["Ho", 0.5852, 0.4279, 0.6472], ["O", 0.1715, 0.5281, 0.9657], ["O", 0.2694, 0.3523, 0.7431], ["O", 0.5295, 0.2291, 0.7831], ["Ho", 0.8036, 0.6831, 0.6584], ["Ho", 0.5549, 0.6757, 0.7172], ["O", 0.2123, 0.6923, 0.4814], ["Ho", 0.7406, 0.8464, 0.9125], ["Ho", 0.7826, 0.467, 0.7284], ["O", 0.1689, 0.5831, 0.8097], ["O", 0.8841, 0.3611, 0.4688], ["O", 0.626, 0.0215, 0.5758], ["O", 0.2392, 0.9767, 0.7513], ["Ho", 0.7161, 0.951, 0.7192], ["O", 0.0462, 0.2828, 0.7833], ["O", 0.8778, 0.728, 0.8108], ["Ho", 0.1299, 0.182, 0.6596], ["Ho", 0.0407, 0.7062, 0.8504], ["Ho", 0.0719, 0.9306, 0.7117], ["O", 0.2276, 0.2107, 0.6041], ["O", 0.9084, 0.8557, 0.8856], ["Ho", 0.7157, 0.3444, 0.9059], ["Ho", 0.2144, 0.1781, 0.7538], ["Ho", 0.2359, 0.949, 0.8202], ["O", 0.6438, 0.724, 0.8701], ["O", 0.5519, 0.9906, 0.4941], ["Ho", 0.0192, 0.4537, 0.9145], ["O", 0.0622, 0.1208, 0.719], ["O", 0.2338, 0.5922, 0.5663], ["Ho", 0.1224, 0.6761, 0.6761], ["Ho", 0.449, 0.9688, 0.5544], ["O", 0.3824, 0.165, 0.9038], ["O", 0.899, 0.9327, 0.7488], ["Ho", 0.6876, 0.6283, 0.5514], ["O", 0.15, 0.3491, 0.8797], ["O", 0.726, 0.1332, 0.7447], ["O", 0.9418, 0.8018, 0.6788], ["O", 0.7528, 0.657, 0.7252], ["Ho", 0.2067, 0.1979, 0.921], ["O", 0.4077, 0.9809, 0.6251], ["O", 0.0736, 0.2882, 0.9581], ["O", 0.4898, 0.5891, 0.6652], ["O", 0.3925, 0.3689, 0.6412], ["O", 0.4464, 0.1848, 0.5597], ["Ho", 0.3655, 0.9509, 0.6977], ["Ho", 0.9216, 0.7239, 0.7473], ["O", 0.1063, 0.7629, 0.7399], ["Ho", 0.5095, 0.3792, 0.5437], ["O", 0.5788, 0.4002, 0.7159], ["Ho", 0.528, 0.4259, 0.7853], ["Ho", 0.3994, 0.6364, 0.6067], ["O", 0.8768, 0.393, 0.979], ["Ho", 0.7366, 0.0052, 0.5216], ["O", 0.0877, 0.1004, 0.8854], ["O", 0.8635, 0.8769, 0.9796], ["O", 0.3736, 0.8685, 0.463], ["Ho", 0.5453, 0.8629, 0.83], ["Ho", 0.2333, 0.6952, 0.9315], ["Ho", 0.346, 0.473, 0.6982], ["Ho", 0.931, 0.4108, 0.6434], ["O", 0.4048, 0.396, 0.8341], ["O", 0.4882, 0.7901, 0.5824], ["O", 0.0591, 0.8084, 0.5912], ["O", 0.6943, 0.7526, 0.4996], ["O", 0.5402, 0.027, 0.7021], ["O", 0.0334, 0.4311, 0.5812], ["Ho", 0.2658, 0.1888, 0.5411], ["O", 0.5941, 0.2325, 0.6457], ["Ho", 0.0614, 0.9333, 0.9123]]}, "definitions": "The barrier for holes is the channel's valence edge less the insulator's, and that for electrons is the insulator's conduction edge less the channel's. By our own rule, the glass's valence edge passes over one filled level for every 20 anions, which in oxides usually puts it 0.2 to 0.7 eV under the highest, and with nitrogen can put it further. Its conduction edge passes over up to as many empty levels that are spread over fewer than ten atoms.", "notes_on_the_results": {"caveats": ["The channel has next to no gap in this calculation, and any that the real one has would lower the barrier for electrons."]}, "run_times": ["r²SCAN and HSE06 on the channel's crystal in our DFT code (8 atoms): 55 s on 16 vCPUs (Intel Xeon).", "melt, quench and vibrations of the glass with PET-MAD, 6 runs (95 atoms): 888 to 1,069 s each on 4 vCPUs (Intel Xeon).", "r²SCAN relaxation of the glass in our DFT code, 6 runs (95 atoms): 86 to 418 s each on 16 vCPUs (AMD EPYC).", "levels of the glass in our DFT code, once with HSE06 and twice with dielectric-dependent PBE0, 6 runs (95 atoms): 182 to 625 s each on 16 vCPUs (AMD EPYC, Intel Xeon).", "melt and quench of the insulator on the channel with PET-MAD, 10 runs (229 atoms): 787 to 1,565 s each on 16 vCPUs (AMD EPYC, Intel Xeon).", "r²SCAN relaxation of the stack in our DFT code, 10 runs (229 atoms): 390 to 1,301 s each on 16 vCPUs (AMD EPYC, Intel Xeon)."]}